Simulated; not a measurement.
{"formula": "Cd4TeSe3", "space_group": "R3m", "property": "effective masses", "method": {"name": "r²SCAN+rVV10 without spin–orbit coupling or phonons, as the bare bands' conductivity masses, averaged over each edge's carriers at 300 K", "program": "The DFT code and BoltzTraP2 26.3.1", "known_error": "In our tests against HSE06 with spin–orbit coupling, r²SCAN's mean masses were 8% off for the electrons of 12 semiconductors and 13% off for the holes of nine, which were mostly too light."}, "notes": ["A carrier's mass is the harmonic mean over directions.", "The distance to the next band is the least at one k-point, among the states within 0.1 eV of the edge.", "Spin–orbit coupling on its heavy atoms can change the masses markedly.", "Spin–orbit coupling splits a degenerate valence top, and can make the holes' density-of-states mass lighter.", "Values are capped at 50 mₑ. A heavier mass is only rough, and the interpolation's noise can make it far too light.", "The remaining notes are on the crystal's structure and ground state.", "The ground state's two gaps alone don't show whether spin–orbit coupling has inverted the bands.", "With spin–orbit coupling a gap in r²SCAN+rVV10 is usually too narrow, unless the bands are inverted, so it needn't be nearer the real one than the gap without."], "caution": "The crystal's structure or ground state is in some doubt; see the notes after the results.", "structure": {"cell": {"a": 4.388, "c": 42.991}, "sites": [["Cd", "3a", 0, 0, 0], ["Cd", "3a", 0, 0, 0.2419], ["Cd", "3a", 0, 0, 0.4943], ["Cd", "3a", 0, 0, 0.747], ["Te", "3a", 0, 0, 0.3074], ["Se", "3a", 0, 0, 0.0612], ["Se", "3a", 0, 0, 0.5559], ["Se", "3a", 0, 0, 0.8085]], "relaxed_in": "r²SCAN+rVV10", "starting_structure": "a calculated one from the Alexandria database"}, "values": {"electron_mass_mₑ": 0.098, "electron_masses_by_direction_mₑ": {"in the ab plane": 0.096, "along c": 0.1}, "electron_density_of_states_mass_mₑ": 0.091, "effective_density_of_conduction_states_at_300_K_per_cm3": 6.8e+17, "conduction_bottom_at": "Γ", "distance_to_the_next_conduction_band_eV": 1.29, "hole_mass_mₑ": 0.78, "hole_masses_by_direction_mₑ": {"in the ab plane": 0.52, "along c": "over 50"}, "hole_density_of_states_mass_mₑ": 1.9, "effective_density_of_valence_states_at_300_K_per_cm3": 6.6e+19, "valence_top_at": "Γ", "distance_to_the_next_valence_band_eV": 0.0}, "ground_state": {"method": "r²SCAN+rVV10", "program": "dft", "energy_above_hull_meV_per_atom": 14, "magnetic_order": "none"}, "notes_on_the_results": {"notes": ["Holes, whose edge lies at Γ: 0.52 mₑ in the ab plane and 83 along c, with a harmonic mean of 0.78. Their density-of-states mass, with all bands and valleys, is 1.91 mₑ. Two bands meet at the edge.", "The remaining notes are on the crystal's structure and ground state.", "Another structure of this formula, one from the Materials Project in space group Pmm2, lies 6 meV per atom below the crystal.", "In r²SCAN+rVV10, a gap as narrow as this crystal's is often half the real one, or less."]}, "run_times": {"this_property": ["r²SCAN+rVV10 single point with band energies, 2 runs (8 atoms, 98 k-points): 9 s (bands at 1 k-point) and 21 s (bands at 30 k-points) on 4 vCPUs (AMD EPYC).", "r²SCAN+rVV10 single point with band energies, 5 runs (8 atoms, 98 k-points): from 11 s (bands at 77 k-points) to 18 s (bands at 320 k-points) on 16 vCPUs (AMD EPYC), summing to 69 s.", "BoltzTraP2, band interpolation and Boltzmann transport (8 atoms, 4 bands, 370 irreducible k-points): 12 s on 4 vCPUs (AMD EPYC).", "Together these used 21 vCPU-minutes."]}}